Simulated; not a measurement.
{"formula": "RbAg2Br6", "space_group": "C2/m", "property": "electric field gradients and quadrupole couplings", "method": {"name": "r²SCAN+rVV10", "program": "dft", "known_error": "In our tests on 74 crystals, 83 quadrupole couplings of various elements lay typically 10% from the measured ones, and within 25% four times in five, though small ones can be far off."}, "notes": ["The gradients are for atoms at rest. Vzz is the tensor's principal value of largest size. A coupling is the size of eQVzz/h, for the isotope's tabulated quadrupole moment Q (Stone, IAEA, INDC(NDS)-0833, 2021). A site's number counts its element's sites in the structure's order."], "caution": "Some of these results are doubtful; see the notes after them.", "values": {"sites": {"Rb": {"Vzz_1e21_V_per_m2": 2.95, "asymmetry": 0.32, "isotope": "87Rb", "quadrupole_coupling_size_MHz": 9.51, "highest_NQR_line_MHz": 4.83}, "Ag": {"Vzz_1e21_V_per_m2": -7.12, "asymmetry": 0.3}, "Br1": {"Vzz_1e21_V_per_m2": -28.2, "asymmetry": 0.57, "Vzz_axis": "at 89° to its shortest bond (to Ag)", "isotope": "79Br", "quadrupole_coupling_size_MHz": 210, "highest_NQR_line_MHz": 111}, "Br2": {"Vzz_1e21_V_per_m2": 31.1, "asymmetry": 0.09, "Vzz_axis": "towards a neighbouring Ag", "isotope": "79Br", "quadrupole_coupling_size_MHz": 232, "highest_NQR_line_MHz": 116}, "Br3": {"Vzz_1e21_V_per_m2": 103, "asymmetry": 0.12, "Vzz_axis": "towards a neighbouring Br", "isotope": "79Br", "quadrupole_coupling_size_MHz": 771, "highest_NQR_line_MHz": 387}}}, "structure": {"cell": {"a": 14.651, "b": 5.391, "c": 13.261, "beta": 144.44}, "sites": [["Rb", "2a", 0, 0, 0], ["Ag", "4i", 0.4093, 0, 0.6862], ["Br", "4i", 0.1253, 0, 0.3561], ["Br", "4i", 0.3429, 0, -0.0137], ["Br", "4i", 0.419, 0, 0.3562]], "relaxed_in": "r²SCAN+rVV10", "starting_structure": "a calculated one from the Alexandria database"}, "ground_state": {"method": "r²SCAN+rVV10", "program": "dft", "energy_above_hull_meV_per_atom": 120, "magnetic_order": "none"}, "notes_on_the_results": {"notes": ["By Löwdin's projections, Br1's p orbital along the axis of Vzz holds 1.97 electrons, and the two across it 1.74 each on average; Br2's p orbital along the axis of Vzz holds 1.69 electrons, and the two across it 1.94 each on average; Br3's p orbital along the axis of Vzz holds 1.09 electrons, and the two across it 1.97 each on average. These counts move charge from anions to cations, so they compare only between sites with like neighbours, and to about 0.03 electron. In our tests such counts followed large changes of a gradient, but not always those of about 10%.", "At Rb and Ag, a coarser mesh of k-points may change the gradient by up to a quarter, or by 0.04 × 10²¹ V/m² where it is small.", "The remaining notes are on the crystal's structure and ground state.", "The crystal's relaxation moved far from the starting structure.", "By the formula's charges, there are holes on its Ag or its anions, which r²SCAN+rVV10 may spread too far. So the real crystal may have moments or a gap, as most other salts with such holes do in our calculations."]}, "run_times": {"this_property": ["r²SCAN+rVV10 single point with electric field gradients, 2 runs (9 atoms): 19 s (672 k-points) and 38 s (1,350 k-points) on 16 vCPUs (Intel Xeon).", "r²SCAN+rVV10 single point (9 atoms, 300 k-points): 9 s on 16 vCPUs (AMD EPYC).", "Together these used 18 vCPU-minutes."]}}